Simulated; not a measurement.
{"formula": "BaHgS2", "space_group": "Pmc2_1", "property": "the band gap in LAK, TASK, mTASK or HLE17, semilocal stand-ins for a hybrid", "method": {"name": "a meta-GGA made for gaps, starting from the crystal as relaxed in r²SCAN+rVV10", "program": "VASP 6.6.1", "settings": {"functional": "TASK"}, "run_in": "TASK", "in_general": "Each meta-GGA is self-consistent on the ground state's structure and magnetic order, without spin–orbit coupling. In our tests against measured gaps, mean errors for s–p semiconductors and wide-gap insulators were: TASK +0.1 and −0.5 eV, mTASK +0.4 and +0.5, LAK −0.2 and −2.4, HLE17 −0.3 and −1.7, and r²SCAN −0.6 and −2.5. All were low for oxides with empty d shells, and TASK averaged −0.7 in oxides and fluorides. VASP gives the levels, and our own scripts find the band edges. Any check in GPAW calls Libxc through a wrapper of our own for LAK and HLE17, and makes some of its PAW files afresh."}, "structure": {"cell": {"a": 4.218, "b": 14.363, "c": 7.337}, "sites": [["Ba", "2a", 0, 0.1015, 0], ["Ba", "2a", 0, 0.3911, 0.3221], ["Hg", "2b", 0.5, 0.142, 0.5035], ["Hg", "2b", 0.5, 0.3523, 0.8395], ["S", "2a", 0, 0.2234, 0.6155], ["S", "2b", 0.5, 0.0159, 0.2745], ["S", "2b", 0.5, 0.262, 0.1067], ["S", "2b", 0.5, 0.4688, 0.6142]], "relaxed_in": "r²SCAN+rVV10", "starting_structure": "a measured one from the Crystallography Open Database"}, "values": {"band_gap_in_TASK_in_eV": 1.85, "excess_of_the_least_direct_gap_over_the_band_gap_in_TASK_in_eV": 0.05}, "notes_on_the_results": {"notes": ["Band gap in TASK, by VASP, on the structure that r²SCAN+rVV10 gave: 1.85 eV, indirect, from a point near k = (0.05, 0, 0) to the zone-boundary point k = (0, 0.5, 0). At their nearest, the two edges' k-points lie 0.23 Å⁻¹ apart. The least direct gap is 1.91 eV, at the zone-boundary point k = (0, 0.5, 0). Here k is in the reciprocal axes of the conventional cell.", "Band gap in r²SCAN+rVV10 itself, by our DFT code in the ground state: 1.44 eV, indirect, from a point near k = (0.05, 0, 0) to the zone-boundary point k = (0, 0.5, 0)."]}, "run_times": {"this_calculation": ["VASP, TASK ground state and band-edge search (16 atoms, 24 k-points): 11 min on 16 vCPUs (AMD EPYC)."]}}